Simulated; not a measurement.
{"formula": "KAgSc2Br8", "space_group": "P2/m", "property": "effective masses", "method": {"name": "r²SCAN+rVV10 without spin–orbit coupling or phonons, as the bare bands' conductivity masses, averaged over each edge's carriers at 300 K", "program": "The DFT code and BoltzTraP2 26.3.1", "known_error": "In our tests against HSE06 with spin–orbit coupling, r²SCAN's mean masses were 8% off for the electrons of 12 semiconductors and 13% off for the holes of nine, which were mostly too light."}, "notes": ["A carrier's mass is the harmonic mean over directions.", "The distance to the next band is the least at one k-point, among the states within 0.1 eV of the edge.", "Values are capped at 50 mₑ. A heavier mass is only rough, and the interpolation's noise can make it far too light.", "Coordinates of k are in the reciprocal axes of the conventional cell.", "The remaining notes are on the crystal's structure and ground state.", "r²SCAN+rVV10 puts Cu's and Ag's filled d levels too high, so such a compound's gap is typically 1 to 2 eV too narrow, and can close."], "values": {"electron_mass_mₑ": 2.3, "electron_masses_by_direction_mₑ": {"along b": 0.78, "at 10° from a": "over 50", "at 10° from the normal to the ab plane": "over 50"}, "electron_density_of_states_mass_mₑ": 7.7, "effective_density_of_conduction_states_at_300_K_per_cm3": 5.3e+20, "conduction_bottom_at": "Γ", "distance_to_the_next_conduction_band_eV": 0.42, "hole_mass_mₑ": 1.6, "hole_masses_by_direction_mₑ": {"at 6° from [101]": 0.64, "along b": 3.4, "at 2° from [10−1]": 16}, "hole_density_of_states_mass_mₑ": 2.5, "effective_density_of_valence_states_at_300_K_per_cm3": 1e+20, "valence_top_at": "zone-boundary point k = (0, 0.5, 0)", "distance_to_the_next_valence_band_eV": 0.4}, "structure": {"cell": {"a": 6.514, "b": 8.021, "c": 6.894, "beta": 93.26}, "sites": [["K", "1a", 0, 0, 0], ["Ag", "1b", 0, 0.5, 0], ["Sc", "2l", 0.5, 0.2572, 0.5], ["Br", "2m", 0.2737, 0, 0.6276], ["Br", "2n", 0.2614, 0.5, 0.6389], ["Br", "4o", 0.2802, 0.2705, 0.1753]], "relaxed_in": "r²SCAN+rVV10", "starting_structure": "a calculated one from the Alexandria database"}, "ground_state": {"method": "r²SCAN+rVV10", "program": "dft", "energy_above_hull_meV_per_atom": 73, "magnetic_order": "none"}, "notes_on_the_results": {"notes": ["Electrons, whose edge lies at Γ: 0.78 mₑ along b, 150 at 10° from a and 300 at 10° from the normal to the ab plane, with a harmonic mean of 2.32. Their density-of-states mass, with all bands and valleys, is 7.68 mₑ. At the edge's own wavevector, the next band lies 0.54 eV higher. Among the states within 0.1 eV of the edge, that vertical distance falls to about 0.42 eV."]}, "run_times": {"this_property": ["r²SCAN+rVV10 single point with band energies, 5 runs (12 atoms, 36 k-points): from 8 s (bands at 52 k-points) to 28 s (bands at 320 k-points) on 16 vCPUs (Intel Xeon), summing to 89 s.", "BoltzTraP2, band interpolation and Boltzmann transport (12 atoms, 4 bands, 554 irreducible k-points): 4 s on 4 vCPUs (Intel Xeon).", "Together these used 24 vCPU-minutes."]}}